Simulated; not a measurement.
{"formula": "Sr2CoF6", "space_group": "P2_1/c", "property": "band gap and magnetic moments under pressure", "method": {"name": "r²SCAN+U (U = 2.3 eV on Co), from cells of slightly less and more volume with the shape and atoms relaxed, at 0 K", "program": "dft", "known_error": "In our tests of r²SCAN on nine mostly stiff crystals without moments, the gap's dE/d ln V was on average 1.0 eV from the measured one and its dE/dP 7 meV per GPa, though a soft crystal's error per GPa can be many times that, and those tests say nothing of a magnet's slopes."}, "notes": ["The remaining notes are on the crystal's structure and ground state.", "In our tests on five chlorides and bromides, the gap in r²SCAN with a U was up to 1.5 eV too narrow. We have tested no fluoride, whose gap may be several eV too narrow.", "r²SCAN+U can choose the wrong magnetic order, or give one to a crystal that really has none."], "caution": "Some of these results are doubtful; see the notes after them.", "values": {"gap_slope_with_pressure_meV_per_GPa": -8.4, "gap_slope_with_log_volume_eV": 0.31, "least_direct_gap_slope_with_log_volume_eV": 0.2, "log_moment_slope_with_log_volume": -0.01, "hydrostatic_bulk_modulus_GPa": 37.1}, "structure": {"cell": {"a": 5.308, "b": 6.546, "c": 8.975, "beta": 121.91}, "sites": [["Sr", "4e", 0.2831, 0.1047, 0.7388], ["Co", "2a", 0, 0, 0], ["F", "4e", 0.1348, 0.0434, 0.251], ["F", "4e", 0.1964, 0.7148, 0.0627], ["F", "4e", 0.372, 0.1499, 0.0513]], "relaxed_in": "r²SCAN+U (U = 2.3 eV on Co)", "starting_structure": "a calculated one from the Alexandria database"}, "ground_state": {"method": "r²SCAN+U", "program": "dft", "energy_above_hull_meV_per_atom": 54, "band_gap_eV": 3.91, "magnetic_order": "ferromagnetic", "kind_of_order_is_decided_in_this_method": false}, "notes_on_the_results": {"notes": ["With 2% less and more volume (steps of 0.02 in ln V), and the shape and atoms relaxed, in the same magnetic order, the pressure changes by +0.76 and −0.72 GPa, which is a bulk modulus of 37.1 GPa. Each 1% of volume changes a by 0.86%, b by −0.06% and c by 0.45%, and the angles too.", "The r²SCAN+U gap changes by −6 meV when squeezed and by +7 meV when stretched, so dE/d ln V is 0.31 eV and dE/dP is −8.4 meV per GPa.", "The least direct gap changes by −4 meV when squeezed and by +4 meV when stretched, so its dE/d ln V is 0.20 eV and its dE/dP is −5.4 meV per GPa.", "The integral of the spin density's size, which is 0.34 μB per atom, changes by +0.03% when squeezed and by −0.03% when stretched, so d ln m/d ln V is −0.01. The net moment doesn't change.", "A slope of under 1 eV in the volume is within the method's error, so even its sign is unsure.", "The remaining notes are on the crystal's structure and ground state.", "The magnetic order is undecided, since the lowest states are too close to rank with confidence."]}, "run_times": {"this_property": ["r²SCAN+U relaxation in a fixed cell, 9 runs (18 atoms, 144 k-points, spin-polarised): from 25 s (1 step) to 59 s (4 steps) on 16 vCPUs (AMD EPYC), summing to 6.3 min.", "r²SCAN+U single point with band energies, 3 runs (18 atoms, 144 k-points, bands at 60 k-points, spin-polarised): 29 to 31 s each on 16 vCPUs (AMD EPYC), summing to 90 s.", "Together these used 2.1 vCPU-hours."]}}